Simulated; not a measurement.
{"formula": "VOF3", "space_group": "P4_1", "property": "band gap", "method": {"name": "HSE06, without phonons or spin–orbit coupling, but for the values that name the coupling", "program": "dft"}, "values": {"band_gap_eV": 5.14, "gap_type": "direct", "valence_top_at": "Γ", "conduction_bottom_at": "Γ", "least_direct_gap_eV": 5.14, "band_gap_with_spin_orbit_eV": 5.14}, "structure": {"cell": {"a": 5.234, "c": 8.991}, "sites": [["V", "4a", 0.0569, 0.3912, 0], ["O", "4a", 0.2, 0.5607, 0.4206], ["F", "4a", 0.074, 0.8394, 0.6526], ["F", "4a", 0.0621, 0.6283, 0.1337], ["F", "4a", 0.2738, 0.5553, 0.8803]], "relaxed_in": "r²SCAN", "starting_structure": "a calculated one from the Materials Project"}, "ground_state": {"method": "r²SCAN", "program": "dft", "energy_above_hull_meV_per_atom": 11, "band_gap_eV": 3.53, "magnetic_order": "none"}, "notes_on_the_results": {"notes": ["Spin–orbit coupling doesn't change the gap in r²SCAN on this structure, and so is taken not to change HSE06's.", "The remaining notes are on the crystal's structure and ground state.", "The crystal lies 11 meV per atom above another structure of this formula, one from our own calculations in space group P2_1/c."], "on_the_method": {"known_error": "In our tests on 35 oxides of early transition metals to which it gave over 4 eV, HSE06's gap was always wider than the measured one, mostly an edge of absorption, by 1.0 eV on average."}}, "run_times": {"this_property": ["HSE06 single point with band energies (20 atoms, 32 k-points, bands at 1 k-point): 24 s on 16 vCPUs (Intel Xeon).", "r²SCAN+SOC single point with band energies (20 atoms, 36 k-points, with a search for the band edges over many further k-points): 68 s on 16 vCPUs (Intel Xeon).", "Together these used 25 vCPU-minutes.", "Of these, the runs added for a study of the band edges with spin–orbit coupling (methods run: r²SCAN+SOC) used 18 vCPU-minutes.", "A calculation may also rest on runs that weren't added for it."]}}